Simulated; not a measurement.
{"formula": "Pu2C3", "space_group": "I-43d", "property": "orbital make-up of the electronic states", "method": {"name": "r²SCAN, with Löwdin's projections of the states", "program": "our DFT code", "known_error": "In our tests on 61 crystals, our DFT code and VASP agreed within 0.05 eV on a centre and 1 point on a share nine times in ten, but another choice of orbitals often changes a share by 10 to 60% of itself, and typically moves a centre by 0.1 eV, or by 0.3 for an early metal's d and 0.7 for a metal's p."}, "notes": ["Our DFT code projects the states on free atoms' orbitals, made orthogonal by Löwdin's method, and our own script averages over energy, so counts and shares are approximate.", "A shell's centre is the mean energy of the middle 80% of its filled states, over all its element's atoms, and its marks are the means around their 10% and 90% points. Its count includes its share of the bonds, so a formally empty shell has one too.", "Energies are from the Fermi level, and states are counted down to −12 eV, or −17 for Pu 6d and C 2p. A shell may have gaps between its marks, so its centre is a mean and needn't be a level. Weight in a distant band can pull a mark far out, and the centre too.", "In reality the 5f states of Pu are much changed by spin–orbit coupling and by correlation, which are left out, so their figures are only a rough guide.", "Densities of states are of both spins, and are converged to about 5%, except beside narrow peaks and in dips. Those at the Fermi level are averaged over about 0.1 eV, so beside a steep edge they take in its tail.", "The rest of the states lies in shells that aren't named, such as most elements' outer s, or in no orbital, as between the atoms. Most metals' empty p shells aren't projected on, so their neighbours' counts and shares take in part of that weight.", "The d shell of Pu is wide enough to take in part of the neighbours' states, so its weight in the filled states and at the Fermi level can be too high.", "The remaining notes are on the crystal's structure and ground state.", "A partly filled 5f shell has several states in r²SCAN, and a calculation can end in one that is up to 0.1 eV per atom above the lowest, with another gap and another ranking of the magnetic orders. In our tests, r²SCAN's volumes for metals with moments on plutonium ran from 6% too small to 10% too large.", "The ground state's moments on plutonium are the spins alone, without the orbital moments that spin–orbit coupling brings. The real moments on plutonium, and their order, may be quite different, and in many such metals they vanish.", "DFT can miss strong correlation in the 5f bands of plutonium, so the real states at the Fermi level may be quite different.", "r²SCAN can give a metal moments that are too large, or that the real one lacks, and can choose the wrong order."], "caution": "The crystal's structure or ground state is in some doubt; see the notes after the results.", "values": {"filled_shells": {"Pu 6d": {"electrons_per_atom": 2.1, "centre_eV": -3.61, "lower_mark_eV": -10.1, "upper_mark_eV": -0.4}, "Pu 5f": {"electrons_per_atom": 5.2, "centre_eV": -1.08, "lower_mark_eV": -2.3, "upper_mark_eV": -0.3}, "C 2p": {"electrons_per_atom": 2.9, "centre_eV": -4.31, "lower_mark_eV": -9.2, "upper_mark_eV": -1.3}}, "states_at_the_fermi_level_per_eV_per_atom": 0.53, "mean_states_per_eV_per_atom_in_ranges_from_the_fermi_level": {"−1.5 to 0 eV": 1.45, "−0.3 to 0 eV": 0.82, "0 to 0.3 eV": 0.6, "0 to 1.5 eV": 0.84}, "shares_at_the_fermi_level_percent": {"Pu 5f": 63, "Pu 6d": 23, "C 2p": 12, "the rest": 2}, "states_at_the_fermi_level_per_eV_per_atom_of_its_element": {"Pu 6d": 0.3, "Pu 5f": 0.84, "C 2p": 0.11}}, "structure": {"cell": {"a": 8.29}, "sites": [["Pu", "16c", 0.0519, 0.0519, 0.0519], ["C", "24d", 0.2937, 0, 0.25]], "relaxed_in": "r²SCAN", "starting_structure": "a measured one from the Crystallography Open Database"}, "ground_state": {"method": "r²SCAN", "program": "our DFT code", "energy_above_hull_meV_per_atom": 0, "magnetic_order": "antiferromagnetic"}, "notes_on_the_results": {"notes": ["Within 1.5 eV of the Fermi level the density of states, per eV and atom and averaged over about 0.1 eV, is highest (2.75) at −1.15 eV. It stays above half of that from −1.38 to −0.88 eV. Within 1.5 eV of the Fermi level it is lowest (0.52) at +0.05 eV.", "The remaining notes are on the crystal's structure and ground state.", "Its volume ends 6% larger than in the measured structure from which it began, which is beyond the usual error."]}, "run_times": {"this_property": ["Our DFT code, r²SCAN single point with density of states (20 atoms, 6×6×6 k-mesh, 11×11×11 k-mesh for the density of states, spin-polarised): 1.8 min on 16 vCPUs (AMD EPYC)."]}}